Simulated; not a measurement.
{"formula": "Tl2Rh2SnS6", "space_group": "P-31m", "property": "electric field gradients and quadrupole couplings", "method": {"name": "r²SCAN", "program": "dft", "known_error": "In our tests on 74 crystals, 83 quadrupole couplings of various elements lay typically 10% from the measured ones, and within 25% four times in five, though small ones can be far off."}, "notes": ["The gradients are for atoms at rest. Vzz is the tensor's principal value of largest size. A coupling is the size of eQVzz/h, for the isotope's tabulated quadrupole moment Q (Stone, IAEA, INDC(NDS)-0833, 2021).", "Spin–orbit coupling is left out, which can move the gradients at and beside Tl and Sn. In our tests it moved some heavy elements' by next to nothing, and Bi's in Bi₂Se₃ by over half.", "We haven't compared a gradient at Tl with measurement, so the known error doesn't cover it."], "caution": "The crystal's structure or ground state is in some doubt; see the notes after the results.", "structure": {"cell": {"a": 6.298, "c": 7.497}, "sites": [["Tl", "2c", "1/3", "2/3", 0], ["Rh", "2d", "1/3", "2/3", 0.5], ["Sn", "1b", 0, 0, 0.5], ["S", "6k", 0.3536, 0, 0.3308]], "relaxed_in": "r²SCAN", "starting_structure": "a calculated one from the Open Quantum Materials Database"}, "values": {"sites": {"Tl": {"Vzz_1e21_V_per_m2": -10.4, "asymmetry": 0.0}, "Rh": {"Vzz_1e21_V_per_m2": 1.71, "asymmetry": 0.0}, "Sn": {"Vzz_1e21_V_per_m2": 7.88, "asymmetry": 0.0}, "S": {"Vzz_1e21_V_per_m2": -3.26, "asymmetry": 0.29, "Vzz_axis": "at 60° to its shortest bond (to Rh)", "isotope": "33S", "quadrupole_coupling_size_MHz": 5.47, "highest_NQR_line_MHz": 2.78}}}, "ground_state": {"method": "r²SCAN", "program": "dft", "energy_above_hull_meV_per_atom": 0, "magnetic_order": "none"}, "notes_on_the_results": {"notes": ["By Löwdin's projections, S's p orbital along the axis of Vzz holds 1.55 electrons, and the two across it 1.49 each on average. These counts move charge from anions to cations, so they compare only between sites with like neighbours, and to about 0.03 electron. In our tests an imbalance of under 0.2 electron followed the gradient poorly.", "The remaining notes are on the crystal's structure and ground state.", "Without spin–orbit coupling, a narrow gap in r²SCAN of a compound of Sb, Te, Hg or Tl can be too wide as well as too narrow."]}, "run_times": {"this_property": ["r²SCAN single point with electric field gradients (11 atoms, 180 k-points): 13 s on 4 vCPUs (Intel Xeon).", "r²SCAN single point (11 atoms, 180 k-points): 15 s on 4 vCPUs (Intel Xeon).", "Together these used 1.9 vCPU-minutes."]}}